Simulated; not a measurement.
{"material": "amorphous SiO₂/largely crystalline HfO₂ with an oxide layer of 75% Ho and 25% Ge", "family": "dipole layers between amorphous silica and largely crystalline hafnia", "design": {"dopant": "Ho", "codopant": "Ge", "share": 25}, "added_cations_1e14_per_cm2": {"Ge": 1.81, "Ho": 5.44}, "method": "Learned potentials made this structure. NEP89 quenched the two films, and PET-MAD relaxed them, and then, with every mass set to 25 u, melted the middle of the stack at 5000 K, held it at 3200 K for 4.5 ps, cooled it to 1400 K in 9 ps and then to 100 K, and relaxed it. r²SCAN in our DFT code at 500 eV (PAW, Γ point, dipole correction) then relaxed it for up to 12 steps, towards 0.12 eV/Å. Atoms tagged 0 stayed where the potentials put them, and those tagged 2 moved as one body. The undoped stacks' and crystalline oxides' values were calculated beforehand in our DFT code, with the same PAW files. A threshold shift is the vacuum step of a blank, which is the same stack with a layer of HfO₂, less this stack's. The learned potential is poor for open 4f shells, so it melted Y in place of Ho, and only the DFT relaxation tells the two apart. There Ho is trivalent, with its 4f electrons held in the core, so their levels are left out of the gap.", "check_against_measurements": "This method missed its check: for six elements, differences between mean shifts were 0.32 V off, where 0.25 was allowed and predicting no change gives 0.44. That supports a large change's direction, and not its size. The other quantities are unchecked. No measured shift was compared for Ge. No measured shift was compared for Ho.", "limits": "There is no silicon channel, gate metal or fixed charge, and the layer was put at the interface by hand. The potentials have no explicit long-range electrostatics. PET-MAD's energies favour large dipoles more than r²SCAN's do, so it probably exaggerates differences between layers. The slab's free faces can set its gap. The melt's height is fixed by an assumed volume for each oxide, which the added thickness mostly repeats.", "note": "This is one small glass. Its step scatters from glass to glass by 0.6 to 1.2 V, depending on the layer, so only the mean of many is a prediction. A state's shares are as our DFT code divides it among the atoms, and another division would give other shares.", "caution": "Some of these results are doubtful; see the notes after them.", "zero_of_the_shifts": "The blank only adds HfO₂ to HfO₂, which should shift nothing, yet its vacuum step lies 0.26 ± 0.05 V from that of the stack with no layer, for an unknown cause. So the zero of these shifts is unsure by about that much, and those from the blank were mostly more negative than the measured ones.", "threshold_shift_of_all_cells_V": {"mean": -0.332, "standard_error": 0.077, "cells": 127, "mean_from_the_stack_with_no_layer": -0.067}, "r2SCAN": {"vacuum_step_hafnia_less_silica_eV": -2.11, "slab_gap_eV": 3.629, "highest_filled_state_shares": {"O": 0.95, "Si": 0.02, "Hf": 0.0, "Ge": 0.0, "Ho": 0.02}, "lowest_empty_state_shares": {"O": 0.38, "Si": 0.0, "Hf": 0.61, "Ge": 0.0, "Ho": 0.01}, "threshold_shift_V": 0.269, "largest_force_left_eV_per_angstrom": 0.117, "dopants": {"Ge": {"effective_coordination_number": 4.18, "oxygen_bond_angstrom": 1.796, "share_of_its_oxygens_on_Si": 0.38, "share_of_its_oxygens_on_Hf": 0.5}, "Ho": {"effective_coordination_number": 5.1, "oxygen_bond_angstrom": 2.251, "share_of_its_oxygens_on_Si": 0.45, "share_of_its_oxygens_on_Hf": 0.62}}, "Si_O_Si_bridges": 39, "oxygens_on_one_Si": 18, "O_O_bonds": 0}, "structure_from_the_learned_potentials": {"cell_angstrom": [10.5, 10.5, 29.0], "elements": "O Si O Si O O Si Si O Si O Si O O O O Si O O O O Si Si O O O Si O O O O O Si O O O O Si O O O O Si O O Si Si Si O O O Si O O Si O O O O O O Si Si O O O O O Si Si Si Si O Hf O O Hf O O O Hf Hf O O O Hf O Hf O Hf O O Hf O O O O Hf O O O O O Hf Hf O O Hf Hf O O Hf Hf O Hf O O Hf O O O O O O O O Hf O Hf O Hf O O O O O O Hf O O O Hf Hf Hf Ge O O O O Ho O Ho O O O Ge Ho O O O O Ho Ho O Ho", "tags": "001110000111110001010111100110010101011101101011111100110110000000000011112222222112121111212222121111112121222222222121111222211122121211112111111111111111111111111", "positions_angstrom": [[10.264, 2.8, 5.29], [2.263, 7.018, 6.835], [3.098, 4.297, 17.655], [7.46, 5.748, 11.023], [2.933, 2.377, 10.558], [3.798, 2.827, 8.079], [10.419, 5.594, 7.33], [8.931, 3.667, 5.799], [3.517, 6.931, 5.831], [5.32, 7.71, 11.456], [3.349, 4.899, 9.504], [3.782, 3.407, 9.553], [8.72, 1.893, 12.136], [6.036, 8.751, 10.416], [2.628, 7.058, 8.415], [5.298, 7.05, 7.655], [6.586, 6.3, 8.248], [4.424, 3.308, 15.289], [7.691, 7.498, 8.313], [8.827, 6.489, 10.494], [1.378, 5.684, 6.651], [2.129, 5.421, 16.878], [4.148, 10.212, 17.375], [8.88, 2.663, 9.7], [10.196, 0.659, 10.434], [4.754, 1.205, 6.138], [3.985, 2.627, 6.475], [7.469, 0.468, 10.101], [9.562, 7.769, 13.395], [5.816, 10.239, 8.109], [1.142, 0.468, 5.92], [5.64, 3.189, 17.602], [9.658, 3.0, 8.36], [5.198, 3.076, 10.358], [2.437, 2.69, 5.927], [0.543, 1.526, 15.828], [10.167, 6.987, 8.107], [8.136, 3.256, 12.954], [4.887, 0.461, 10.628], [6.557, 5.543, 9.679], [7.506, 3.908, 5.013], [5.266, 6.759, 14.993], [6.056, 10.223, 9.75], [3.308, 9.922, 7.23], [7.327, 9.382, 13.147], [5.055, 7.336, 6.068], [0.41, 9.801, 9.83], [9.063, 7.449, 9.185], [4.098, 7.084, 10.622], [6.843, 2.795, 13.76], [9.57, 8.854, 9.734], [8.629, 8.917, 13.953], [1.452, 8.335, 6.326], [1.031, 9.946, 8.327], [2.844, 6.387, 9.871], [1.368, 9.323, 11.0], [5.306, 8.948, 5.844], [1.536, 6.311, 10.754], [5.385, 0.397, 18.44], [5.923, 6.235, 5.202], [10.247, 4.506, 8.512], [1.723, 9.815, 6.905], [6.281, 4.722, 5.774], [6.855, 5.044, 7.263], [4.933, 3.802, 5.846], [8.547, 2.899, 7.182], [9.44, 5.187, 6.109], [0.447, 2.175, 7.775], [0.943, 2.064, 6.206], [4.836, 10.209, 6.803], [4.397, 1.884, 11.167], [8.737, 1.33, 10.585], [4.419, 7.821, 19.935], [2.294, 0.863, 19.806], [0.594, 6.422, 23.924], [0.589, 8.864, 23.986], [9.343, 2.476, 23.563], [2.34, 6.471, 21.965], [4.089, 6.421, 23.922], [2.341, 1.223, 21.981], [2.34, 7.717, 23.554], [6.464, 2.43, 15.692], [7.41, 2.545, 20.009], [9.34, 9.196, 22.172], [5.045, 8.984, 16.824], [5.843, 2.476, 23.563], [4.019, 10.387, 20.484], [5.697, 9.399, 19.896], [4.661, 8.148, 12.889], [5.128, 5.107, 16.325], [5.837, 6.475, 21.965], [8.758, 6.285, 17.62], [0.593, 5.058, 22.447], [2.341, 3.941, 22.166], [7.592, 8.864, 23.987], [0.591, 3.62, 23.982], [7.56, 5.4, 20.304], [9.34, 7.719, 23.556], [6.954, 4.638, 15.771], [4.018, 5.107, 20.25], [2.862, 9.85, 18.341], [5.798, 6.234, 17.806], [6.745, 0.494, 15.656], [9.334, 9.525, 19.621], [4.091, 10.31, 22.463], [0.948, 4.44, 16.344], [9.344, 6.471, 21.968], [5.642, 2.251, 19.295], [7.592, 10.312, 22.466], [5.842, 3.946, 22.168], [7.592, 1.178, 23.94], [2.341, 2.473, 23.564], [0.591, 10.31, 22.464], [9.345, 3.942, 22.164], [7.594, 5.058, 22.445], [0.594, 1.176, 23.94], [4.089, 8.862, 23.984], [9.403, 2.437, 19.876], [4.092, 1.176, 23.939], [2.282, 7.44, 13.823], [3.766, 2.495, 20.03], [10.268, 7.732, 19.615], [9.552, 4.019, 18.676], [5.842, 9.2, 22.176], [7.594, 3.62, 23.978], [5.842, 1.227, 21.981], [5.84, 7.718, 23.554], [7.837, 8.35, 15.406], [7.392, 7.635, 17.255], [8.621, 9.155, 17.793], [4.091, 5.057, 22.447], [2.34, 9.196, 22.172], [6.952, 7.889, 19.304], [9.342, 1.222, 21.982], [3.168, 5.771, 15.682], [7.589, 6.423, 23.918], [7.552, 10.158, 20.394], [2.333, 3.879, 19.612], [0.803, 5.253, 20.292], [9.562, 0.864, 18.716], [4.09, 3.619, 23.98], [9.418, 5.873, 19.575], [2.262, 2.393, 16.295], [5.686, 6.232, 19.825], [3.777, 6.649, 13.996], [8.286, 2.444, 16.527], [1.998, 2.101, 18.23], [3.656, 0.846, 16.314], [9.401, 3.47, 13.98], [9.161, 4.367, 16.335], [3.854, 5.048, 13.082], [0.148, 1.663, 13.699], [0.919, 2.537, 20.341], [7.881, 4.44, 11.879], [2.117, 2.744, 14.103], [3.692, 3.409, 13.664], [8.959, 0.414, 16.454], [4.387, 2.05, 12.771], [9.535, 10.271, 14.374], [0.755, 10.086, 20.327], [6.5, 6.679, 11.924], [2.088, 7.675, 19.786], [5.808, 9.151, 14.604], [1.841, 6.556, 17.968], [0.878, 7.641, 12.248]]}, "structure_after_r2SCAN": {"cell_angstrom": [10.5, 10.5, 29.0], "elements": "O Si O Si O O Si Si O Si O Si O O O O Si O O O O Si Si O O O Si O O O O O Si O O O O Si O O O O Si O O Si Si Si O O O Si O O Si O O O O O O Si Si O O O O O Si Si Si Si O Hf O O Hf O O O Hf Hf O O O Hf O Hf O Hf O O Hf O O O O Hf O O O O O Hf Hf O O Hf Hf O O Hf Hf O Hf O O Hf O O O O O O O O Hf O Hf O Hf O O O O O O Hf O O O Hf Hf Hf Ge O O O O Ho O Ho O O O Ge Ho O O O O Ho Ho O Ho", "tags": "001110000111110001010111100110010101011101101011111100110110000000000011112222222112121111212222121111112121222222222121111222211122121211112111111111111111111111111", "positions_angstrom": [[10.264, 2.8, 5.29], [2.263, 7.018, 6.835], [3.02, 4.432, 17.514], [7.431, 5.766, 11.016], [2.914, 2.332, 10.516], [3.798, 2.827, 8.079], [10.419, 5.594, 7.33], [8.931, 3.667, 5.799], [3.517, 6.931, 5.831], [5.303, 7.713, 11.404], [3.28, 4.873, 9.522], [3.758, 3.397, 9.548], [8.669, 1.913, 12.107], [6.024, 8.738, 10.365], [2.628, 7.058, 8.415], [5.298, 7.05, 7.655], [6.586, 6.3, 8.248], [4.308, 3.367, 15.192], [7.691, 7.498, 8.313], [8.808, 6.474, 10.482], [1.378, 5.684, 6.651], [2.037, 5.525, 16.713], [4.062, 10.311, 17.208], [8.876, 2.661, 9.695], [10.174, 0.648, 10.45], [4.754, 1.205, 6.138], [3.985, 2.627, 6.475], [7.466, 0.458, 10.072], [9.474, 7.894, 13.207], [5.816, 10.239, 8.109], [1.142, 0.468, 5.92], [5.524, 3.271, 17.52], [9.658, 3.0, 8.36], [5.17, 3.078, 10.363], [2.437, 2.69, 5.927], [0.454, 1.618, 15.702], [10.167, 6.987, 8.107], [8.057, 3.259, 12.92], [4.897, 0.453, 10.643], [6.527, 5.554, 9.679], [7.506, 3.908, 5.013], [5.199, 6.854, 14.909], [6.05, 10.222, 9.739], [3.308, 9.922, 7.23], [7.235, 9.51, 13.019], [5.055, 7.336, 6.068], [0.423, 9.814, 9.826], [9.066, 7.442, 9.186], [4.091, 7.055, 10.593], [6.755, 2.792, 13.699], [9.615, 8.819, 9.776], [8.551, 9.03, 13.792], [1.452, 8.335, 6.326], [1.031, 9.946, 8.327], [2.817, 6.377, 9.864], [1.418, 9.372, 10.979], [5.306, 8.948, 5.844], [1.501, 6.34, 10.739], [5.273, 0.53, 18.269], [5.923, 6.235, 5.202], [10.247, 4.506, 8.512], [1.723, 9.815, 6.905], [6.281, 4.722, 5.774], [6.855, 5.044, 7.263], [4.933, 3.802, 5.846], [8.547, 2.899, 7.182], [9.44, 5.187, 6.109], [0.447, 2.175, 7.775], [0.943, 2.064, 6.206], [4.836, 10.209, 6.803], [4.374, 1.873, 11.151], [8.718, 1.327, 10.568], [4.32, 7.899, 19.746], [2.202, 0.957, 19.618], [0.5, 6.514, 23.724], [0.494, 8.955, 23.786], [9.249, 2.567, 23.363], [2.245, 6.563, 21.766], [3.995, 6.512, 23.723], [2.246, 1.315, 21.782], [2.245, 7.809, 23.355], [6.347, 2.457, 15.626], [7.338, 2.646, 19.87], [9.246, 9.288, 21.972], [4.993, 9.077, 16.718], [5.748, 2.567, 23.363], [3.934, 10.479, 20.291], [5.592, 9.477, 19.665], [4.62, 8.198, 12.81], [5.042, 5.17, 16.185], [5.743, 6.567, 21.765], [8.682, 6.354, 17.426], [0.499, 5.15, 22.247], [2.246, 4.033, 21.966], [7.497, 8.955, 23.788], [0.497, 3.712, 23.782], [7.477, 5.494, 20.115], [9.246, 7.811, 23.356], [6.865, 4.669, 15.649], [3.947, 5.185, 20.071], [2.77, 9.932, 18.162], [5.738, 6.299, 17.642], [6.681, 0.533, 15.555], [9.231, 9.601, 19.437], [3.996, 10.402, 22.264], [0.857, 4.523, 16.216], [9.249, 6.563, 21.769], [5.54, 2.347, 19.215], [7.498, 10.403, 22.266], [5.748, 4.038, 21.968], [7.498, 1.27, 23.74], [2.247, 2.565, 23.364], [0.496, 10.402, 22.264], [9.25, 4.033, 21.964], [7.5, 5.149, 22.245], [0.5, 1.268, 23.74], [3.995, 8.954, 23.784], [9.316, 2.509, 19.698], [3.998, 1.268, 23.739], [2.228, 7.553, 13.727], [3.65, 2.588, 19.9], [10.18, 7.821, 19.42], [9.471, 4.096, 18.506], [5.748, 9.292, 21.976], [7.5, 3.712, 23.778], [5.747, 1.319, 21.782], [5.746, 7.81, 23.355], [7.762, 8.426, 15.225], [7.314, 7.702, 17.069], [8.534, 9.226, 17.61], [3.996, 5.149, 22.247], [2.246, 9.288, 21.973], [6.871, 7.972, 19.119], [9.248, 1.314, 21.783], [3.079, 5.834, 15.509], [7.495, 6.515, 23.718], [7.441, 10.243, 20.195], [2.244, 3.974, 19.443], [0.711, 5.349, 20.1], [9.482, 0.931, 18.549], [3.996, 3.71, 23.78], [9.331, 5.962, 19.371], [2.173, 2.501, 16.134], [5.597, 6.317, 19.632], [3.716, 6.735, 13.882], [8.156, 2.484, 16.48], [1.939, 2.215, 18.067], [3.57, 0.922, 16.132], [9.31, 3.48, 13.958], [9.057, 4.378, 16.221], [3.82, 5.122, 12.977], [0.081, 1.726, 13.593], [0.822, 2.622, 20.163], [7.832, 4.453, 11.863], [2.014, 2.852, 13.958], [3.611, 3.486, 13.547], [8.879, 0.489, 16.304], [4.316, 2.073, 12.75], [9.462, 10.364, 14.247], [0.672, 10.161, 20.137], [6.482, 6.704, 11.92], [1.995, 7.805, 19.571], [5.746, 9.229, 14.483], [1.751, 6.69, 17.773], [0.829, 7.708, 12.166]]}, "notes_on_the_results": {"known_limit": "Where our DFT code holds a lanthanide's 4f shell in the core, it uses pslibrary's PAW files with an added f projector. That projector was set by agreement with VASP, so a repeat in VASP isn't wholly independent. "}, "run_times": ["melt and quench of 2 cells with the learned potential PET-MAD, 64 runs (165 atoms): 2,125 to 6,753 s each on 4 vCPUs (AMD EPYC, Intel Xeon).", "r²SCAN relaxation in our DFT code, 128 runs (165 atoms): 125 to 867 s each on 16 vCPUs (AMD EPYC, Intel Xeon).", "HSE06 single point in our DFT code, 4 runs (165 atoms): 452 to 1,089 s each on 16 vCPUs (AMD EPYC, Intel Xeon)."]}